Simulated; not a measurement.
{"formula": "Sc4RhAg", "space_group": "F-43m", "property": "relaxed structure and formation energy", "method": {"name": "r²SCAN", "program": "dft", "known_error": "On alloys and other crystals with few anions or none in our tests, it missed measured formation enthalpies by 0.05 eV per atom and volumes by 1.5% on average. Its competing phases and elements may have used any of our builds. Put on one zero, their energies agreed within 0.13 meV per atom in nine of ten, but about one magnetic run in fifty ended in another state."}, "notes": ["A learned potential took the relaxation's first steps, and DFT finished it. No distortion of lower symmetry was looked for, except any that an order of spins or orbitals brings, so the crystal may be unstable against one.", "The hull is built from a list of measured and predicted phases of these elements, in the same method. Most of those were relaxed by a learned potential and then loosely by DFT, which in a few left the potential's cell as it was.", "In our tests the cohesive energies of 22 transition metals missed by 0.4 eV per atom on average, and a compound carries its elements' errors in proportion.", "The states at the Fermi level are averaged over about 0.1 eV.", "A label such as Sc1 counts that element's sites, in the structure's order.", "The formation energy is relative to hcp Sc (ferromagnetic in r²SCAN, unlike the real metal; the moments lower that metal by about 40 meV per Sc atom), fcc Rh and fcc Ag.", "Our list of phases has no other structure of this formula, so none was compared."], "structure": {"cell": {"a": 12.554}, "sites": [["Sc", "16e", 0.1084, 0.1084, 0.1084], ["Sc", "24f", 0.3147, 0, 0], ["Sc", "24g", 0.5643, 0.25, 0.25], ["Rh", "16e", 0.8971, 0.8971, 0.8971], ["Ag", "16e", 0.3332, 0.3332, 0.3332]], "relaxed_in": "r²SCAN", "before_relaxation": {"source": "a calculated one from the Alexandria database", "space_group": "F-43m", "cell": {"a": 12.585}, "sites": [["Sc", "16e", 0.1089, 0.1089, 0.1089], ["Sc", "24f", 0.3147, 0, 0], ["Sc", "24g", 0.5643, 0.25, 0.25], ["Rh", "16e", 0.8973, 0.8973, 0.8973], ["Ag", "16e", 0.3338, 0.3338, 0.3338]]}}, "values": {"formation_energy_eV_per_atom": -0.481, "energy_above_hull_meV_per_atom": 0, "cohesive_energy_eV_per_atom": 4.55, "band_gap_eV": 0.0, "states_at_fermi_level_per_eV_per_atom": 0.87, "unenhanced_sommerfeld_coefficient_mJ_per_K2_per_mol_of_atoms": 2.04, "density_g_per_cm3": 5.24, "volume_Å3_per_atom": 20.61, "magnetic_order": "none", "dimensions_of_bonding": 3, "is_polar": false, "nearest_neighbours_Å": {"Sc–Rh": 2.66, "Ag–Ag": 2.95, "Sc–Ag": 2.97}, "neighbours": {"Sc1": "3 Rh at 2.66 Å, 3 Ag at 3.01 Å and 6 Sc (3 at 3.23 and 3 at 3.32 Å) [distorted icosahedron]", "Sc2": "2 Ag at 2.97 Å, 2 Rh at 3.23 Å and 10 Sc (2 at 3.23, 4 at 3.29 and 4 at 3.34 Å)", "Sc3": "2 Rh at 2.66 Å (159° apart), 2 Ag at 3.26 Å and 10 Sc (4 at 3.30, 2 at 3.32 and 4 at 3.34 Å)", "Rh": "9 Sc (6 at 2.66 and 3 at 3.23 Å)", "Ag": "3 Ag at 2.95 Å and 9 Sc (3 at 2.97, 3 at 3.01 and 3 at 3.26 Å) [icosahedron]"}, "shortest_distances_of_other_pairs_Å": {"Rh–Rh": 3.65}, "lowest_mixture_of_other_formulas": [{"formula": "Sc50Rh13Ag3", "space_group": "Fm-3", "share_of_atoms": 0.647, "formation_energy_eV_per_atom": -0.481, "structure_is_by_analogy": true}, {"formula": "ScAg", "space_group": "Pm-3m", "share_of_atoms": 0.275, "formation_energy_eV_per_atom": -0.266, "structure_is_from": "the Materials Project"}, {"formula": "ScRh", "space_group": "Pm-3m", "share_of_atoms": 0.078, "formation_energy_eV_per_atom": -1.075, "structure_is_from": "the Materials Project"}], "energy_above_that_mixture_meV_per_atom": -13}, "notes_on_the_results": {"notes": ["The relaxed crystal is itself among the listed phases, one from Alexandria.", "No lower state came from starting with parallel or opposed spins."]}, "run_times": {"relaxation_and_ground_state": ["The learned potential PET-MAD, first guess at the structure, which DFT may not use (24 atoms): 14 s on 4 vCPUs (AMD EPYC).", "r²SCAN single point, 17 runs (24 atoms): from 29 s (4×4×4 k-mesh, light settings) to 76 s (4×4×4 k-mesh, spin-polarised, light settings) on 4 vCPUs, summing to 15 min.", "r²SCAN single point, 7 runs: from 15 s (24 atoms, 6×6×6 k-mesh) to 80 s (24 atoms, 4×4×4 k-mesh, spin-polarised, light settings) on 16 vCPUs, summing to 5.3 min.", "r²SCAN relaxation (24 atoms, 5×5×5 k-mesh, 5 steps): 21 s on 16 vCPUs (AMD EPYC).", "r²SCAN single point with band energies (24 atoms, 5×5×5 k-mesh, bands at 32 k-points): 70 s on 16 vCPUs (Intel Xeon).", "Together these used 2.8 vCPU-hours."]}}